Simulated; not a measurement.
{"formula": "MnSiTe3", "space_group": "R-3", "property": "plasma frequency and Fermi velocity", "method": {"name": "r²SCAN+rVV10", "program": "The DFT code and BoltzTraP2 26.3.1", "known_error": "In our tests on 28 metals, its plasma frequencies missed the measured ones by 13% in the median and were mostly too high, most of all in the magnets Fe and FeSn, at 1.7 and 2.6 times the measured."}, "notes": ["BoltzTraP2 interpolated the bands from 3610 irreducible k-points. The sums over the Fermi surface are at 300 K, without spin–orbit coupling. The plasma frequency is Drude's, unscreened. All electrons are taken to have one mean free path λ, which isn't calculated. Correlations that make electrons heavier are left out.", "These are the figures of the magnetic order that is given, and can change much with that order.", "The remaining notes are on the crystal's structure and ground state.", "r²SCAN+rVV10 can give a metal moments that are too large, or that the real one lacks, and can choose the wrong order."], "caution": "The crystal's structure or ground state is in some doubt; see the notes after the results.", "structure": {"cell": {"a": 6.856, "c": 20.711}, "sites": [["Mn", "6c", 0, 0, 0.1659], ["Si", "6c", 0, 0, 0.4446], ["Te", "18f", 0.0022, 0.3558, 0.414]], "relaxed_in": "r²SCAN+rVV10", "starting_structure": "a calculated one from the Alexandria database"}, "values": {"plasma_frequency_eV": 1.7, "rms_fermi_velocity_1e5_m_per_s": 2.94, "resistivity_times_mean_free_path_1e-16_ohm_m2": 54.9, "lowest_plasma_frequency_eV": 1.64, "highest_plasma_frequency_eV": 1.72, "resistivity_times_mean_free_path_along_best_axis_1e-16_ohm_m2": 54.4, "resistivity_times_mean_free_path_along_worst_axis_1e-16_ohm_m2": 55.1, "spin_polarisation_of_current_percent": 100}, "ground_state": {"method": "r²SCAN+rVV10", "program": "dft", "energy_above_hull_meV_per_atom": 0, "magnetic_order": "ferromagnetic"}, "notes_on_the_results": {"notes": ["The plasma frequency is 1.72 eV in the ab plane and 1.64 along c, with a root mean square of 1.70.", "The resistivity times λ is 55.1 × 10⁻¹⁶ Ω m² in the ab plane and 54.4 along c, with a harmonic mean of 54.9.", "The mean plasma frequency is 1.70 eV for the majority spin and 0.00 eV for the minority spin, which add in squares. In these sums the two spins have 0.36 and 0.00 states per eV and atom. With one relaxation time, the current's spin polarisation is 100%, in favour of the majority spin.", "The remaining notes are on the crystal's structure and ground state.", "The Mn ions lie on a symmetry axis and, by a rough count from the net moment, may have their d level partly filled. Uniform strains that split it led to no clearly lower state, but no run started from a Jahn–Teller distortion that alternates from ion to ion. So r²SCAN+rVV10 could have missed a gap that needs such a distortion, or an order of the orbitals or charges."]}, "run_times": {"this_property": ["r²SCAN+rVV10 single point with band energies, 15 runs (10 atoms, 400 k-points, spin-polarised): from 30 s (bands at 56 k-points) to 91 s (bands at 602 k-points) on 16 vCPUs (AMD EPYC), summing to 15 min.", "BoltzTraP2, band interpolation and Boltzmann transport, 4 runs (10 atoms, 9 bands): from 3 s (138 irreducible k-points) to 10 s (1,074 irreducible k-points) on 4 vCPUs (AMD EPYC), summing to 21 s.", "BoltzTraP2, band interpolation and Boltzmann transport (10 atoms, 9 bands, 3,610 irreducible k-points): 49 s on 32 vCPUs (AMD EPYC).", "Together these used 4.4 vCPU-hours."]}}